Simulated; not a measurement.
{"formula": "VNi7As2", "space_group": "I4/mmm", "property": "magnetic ground state among collinear orders", "method": {"name": "r²SCAN", "program": "dft", "known_error": "On metals of V to Ni other than oxides and halides in our tests, it told rightly whether a magnet has a net moment or is an antiferromagnet in 82 of 96, made strong magnets' net moments 14% too large on average, and gave moments to 13 of 22 that have no magnetic order. Its competing phases and elements may have used any of our builds. Put on one zero, their energies agreed within 0.13 meV per atom in nine of ten, but about one magnetic run in fifty ended in another state."}, "notes": ["The moments are spins alone, and a site's is that within a sphere whose radius is about 0.4 of its atom's shortest bond.", "A label such as Ni1 counts that element's sites, in the structure's order.", "Plain r²SCAN's moments in the antiferromagnetic metals that we tested were about right where the measured ones are large, but 1 to 2 μB too high where those are about 2 μB or less. Plain r²SCAN also gives moments, small or large, to many metals that have no magnetic order."], "caution": "Some of these results are doubtful; see the notes after them.", "structure": {"cell": {"a": 3.58, "c": 19.198}, "sites": [["V", "2a", 0, 0, 0], ["Ni", "2b", 0, 0, 0.5], ["Ni", "4d", 0, 0.5, 0.25], ["Ni", "8g", 0, 0.5, 0.0903], ["As", "4e", 0, 0, 0.3293]], "relaxed_in": "r²SCAN", "starting_structure": "a calculated one from the Alexandria database"}, "values": {"magnetic_order": "antiferromagnetic", "kind_of_order_is_decided_in_this_method": false, "net_moment_μB_per_formula_unit": 0.0, "site_moments_μB": {"V": [0.73, -0.73], "Ni1": [0.05, -0.05]}, "list_of_orders": [{"order": "parallel spins", "energy_meV_per_magnetic_atom": 0}, {"order": "the ground state's order (spins opposed in none of the V–V pairs at 3.57 Å and all at 9.96 Å)", "energy_meV_per_magnetic_atom": 0.9}, {"order": "spins opposed in all of the V–V pairs at 3.57 Å and half at 9.96 Å", "energy_meV_per_magnetic_atom": 1.3}, {"order": "spins opposed in half of the V–V pairs at 3.57 Å and 1/4 at 9.96 Å", "energy_meV_per_magnetic_atom": 22}]}, "ground_state": {"method": "r²SCAN", "program": "dft", "energy_above_hull_meV_per_atom": 49}, "notes_on_the_results": {"notes": ["By their coarse meshes of k-points, the list's energies can be several meV off.", "The magnetic order is undecided, since the lowest states are too close to rank with confidence. One of them has a net moment of 0.9 μB per formula unit, and the values are for another. Spins are parallel out to 8.01 Å, and opposed in all of the V–V pairs at 9.93 Å and in none at 10.13 Å. The spins form alternating (001) layers, 9.6 Å apart.", "This is the lowest state found from seven collinear starts. The list's distances and energies, per V, are from rougher runs with fewer k-points, on the structure relaxed from parallel spins. With the two compared states relaxed and with the full k-points, this state lies 2.8 meV per V below parallel spins. The list leaves out further states, from +23 up."]}}